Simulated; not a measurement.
{"formula": "NiPdCuZn", "space_group": "F-43m", "property": "Bader charges", "method": {"name": "r²SCAN, with Bader's analysis of the density", "program": "our DFT code", "known_error": "In our tests on over 100 crystals, our DFT code's and VASP's mean charges of an element differed by 0.01 e in the median, and by about 0.3 e at most, in perchlorates, where our DFT code's match a calculation with all the electrons."}, "notes": ["A Bader charge is not an oxidation state: in a salt it's usually smaller, and in an alloy it also counts how the atoms share the space.", "Our own script averages the atoms' charges, and gives any maximum of the density on a bond between two like atoms of a non-metal or metalloid to those atoms.", "Electrons between the atoms, as in an electride, count as an atom's unless the density has a maximum there."], "values": {"mean_charges_e": {"Ni": -0.03, "Pd": -0.48, "Cu": 0.11, "Zn": 0.4}, "mean_basin_volumes_Å3": {"Ni": 11.9, "Pd": 15.8, "Cu": 11.1, "Zn": 10.9}}, "structure": {"cell": {"a": 5.838}, "sites": [["Ni", "4a", 0, 0, 0], ["Pd", "4b", 0.5, 0.5, 0.5], ["Cu", "4c", 0.25, 0.25, 0.25], ["Zn", "4d", 0.75, 0.75, 0.75]], "relaxed_in": "r²SCAN", "starting_structure": "a calculated one from the Alexandria database"}, "ground_state": {"method": "r²SCAN", "program": "our DFT code", "energy_above_hull_meV_per_atom": 81, "magnetic_order": "none"}, "notes_on_the_results": {"notes": ["The remaining notes are on the crystal's structure and ground state.", "The crystal's relaxation began in space group I-4m2 with 4 atoms in the primitive cell, and ended within 0.03 Å of the higher symmetry of space group F-43m."]}, "run_times": {"this_property": ["Our DFT code, r²SCAN single point with Bader charges (4 atoms, 16×16×16 k-mesh): 18 s on 4 vCPUs (AMD EPYC)."]}}